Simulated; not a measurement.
{"formula": "Ga2Te3", "space_group": "I4_1md", "property": "dielectric response", "method": {"name": "r²SCAN perturbation theory for the field, and r²SCAN+rVV10 finite displacements for the vibrations, at 0 K", "program": "dft", "known_error": "In our tests against measurements, in r²SCAN, electronic permittivities of main-group and closed-shell compounds were typically 4% too high (65 crystals), and static ones under 20 were 4% off (85, mostly measured at room temperature)."}, "notes": ["In our tests on crystals that have gaps under 1.5 eV and no Pb or Bi, the electronic permittivity was up to 40% off.", "The indices and the reflectance, at normal incidence, hold well below the gap and above the vibrations, and the polarisability is by Clausius and Mossotti's relation. A single permittivity is a mean over directions, and the single index and the reflectance follow from the mean electronic permittivity. The principal indices are listed lowest first, and the birefringence is their spread.", "Tensors have x along a and y in the plane of a and b, and a Born tensor is that of the atom at its site's listed position, with a row for each direction of the field. An element's sites are numbered in the structure's order.", "The listed frequencies are harmonic, at Γ and transverse, with each degenerate set given once. Stability away from Γ wasn't calculated.", "The static permittivity is for a cell that keeps its shape, so it leaves out any part from a piezoelectric strain.", "The values leave out spin–orbit coupling.", "The remaining notes are on the crystal's structure and ground state.", "The gap in r²SCAN+rVV10 is typically 20 to 30% too narrow, by our tests.", "With spin–orbit coupling a gap in r²SCAN+rVV10 is usually too narrow, so it needn't be nearer the real one than the gap without."], "caution": "Some of these results are doubtful; see the notes after them.", "structure": {"cell": {"a": 7.691, "c": 11.708}, "sites": [["Ga", "8b", 0, 0.2319, 0], ["Te", "4a", 0, 0, 0.6173], ["Te", "8b", 0, 0.2449, 0.2236]], "relaxed_in": "r²SCAN+rVV10", "starting_structure": "a calculated one from the Alexandria database"}, "values": {"static_permittivity": 9.46, "electronic_permittivity": 7.23, "ionic_permittivity": 2.23, "refractive_index": 2.69, "principal_refractive_indices": [2.612, 2.727, 2.727], "birefringence": 0.115, "reflectance_below_the_gap": 0.21, "electronic_polarisability_Å3_per_formula_unit": 27.9, "static_permittivity_tensor": [[9.97, 0, 0], [0, 9.97, 0], [0, 0, 8.45]], "electronic_permittivity_tensor": [[7.44, 0, 0], [0, 7.44, 0], [0, 0, 6.82]], "born_charges_e": [{"site": "Ga", "mean": 2.25, "tensor": [[1.39, 0, 0], [0, 3.28, 0.17], [0, 0.71, 2.1]]}, {"site": "Te1", "mean": -1.42, "tensor": [[-2.51, 0, 0], [0, -0.65, 0], [0, 0, -1.09]]}, {"site": "Te2", "mean": -1.54, "tensor": [[-1.74, 0, 0], [0, -1.34, -0.59], [0, -0.54, -1.55]]}], "infrared_active_frequencies_cm-1": [35, 49, 58, 93, 132, 136, 174, 188, 198, 230, 257], "permittivity_that_each_adds": [0.28, 0.02, 0.02, 0.1, 0.01, 0.06, 1.04, 0.38, 0.0, 0.26, 0.06], "other_optical_frequencies_cm-1": [39, 57, 71, 121, 152, 159, 159, 211, 239], "highest_polar_longitudinal_frequency_cm-1": 261}, "ground_state": {"method": "r²SCAN+rVV10", "program": "dft", "energy_above_hull_meV_per_atom": 32, "magnetic_order": "none"}, "notes_on_the_results": {"notes": ["The least direct gap is only 1.40 eV in r²SCAN+rVV10, whose gaps are usually too narrow, so the electronic permittivity and the figures that grow with it may be too large. In our tests r²SCAN's ε∞ was 7% above measurement in GaAs, but 29% in Cu₂O, whose band edge has d states.", "Of the 2.23 that the ions add to the mean permittivity, 1.04 comes from the vibration at 174 cm⁻¹ (kinetic energy 63% Ga and 37% Te), 0.38 from that at 188 cm⁻¹ (60% Ga and 40% Te) and 0.28 from that at 35 cm⁻¹ (94% Te). The polar vibrations' mean frequency, weighted by what each adds and taken over inverse squares, is 85 cm⁻¹.", "The lowest optical vibration's kinetic energy is 94% Te, and the highest one's 82% Ga and 18% Te.", "The remaining notes are on the crystal's structure and ground state.", "The crystal lies 32 meV per atom above another structure of this formula, one from the Materials Project in space group Cc."]}, "run_times": {"this_property": ["r²SCAN+rVV10 finite-difference Γ-point phonons with their ground state (10 atoms, 75 k-points): 55 s on 16 vCPUs (AMD EPYC).", "r²SCAN DFPT permittivity and Born charges with their ground state (10 atoms, 75 k-points, 6×6×6 k-mesh for the density and further k-points of its own for the field's response): 45 s on 16 vCPUs (AMD EPYC).", "Together these used 27 vCPU-minutes."]}}